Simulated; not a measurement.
{"formula": "YZrPb", "space_group": "P4/nmm", "property": "magnetic ground state among collinear orders", "method": {"name": "r²SCAN", "program": "dft", "known_error": "On metals with no moment on V to Ni or in an f shell in our tests, it told rightly whether a magnet has a net moment or is an antiferromagnet in 4 of 7, gave moments to 7 of 18 that have no magnetic order, and made weak magnets' moments several times too large. Its competing phases and elements may have used any of our builds. Put on one zero, their energies agreed within 0.13 meV per atom in nine of ten, but about one magnetic run in fifty ended in another state."}, "notes": ["The moments are spins alone, and a site's is that within a sphere whose radius is about 0.4 of its atom's shortest bond.", "The values with spin–orbit coupling rest on a further run, with no atom moved and the spins started along c. All the others leave it out."], "caution": "Some of these results are doubtful; see the notes after them.", "structure": {"origin_choice": 2, "cell": {"a": 4.404, "c": 8.327}, "sites": [["Y", "2c", 0.25, 0.25, 0.3372], ["Zr", "2a", 0.75, 0.25, 0], ["Pb", "2c", 0.25, 0.25, 0.7281]], "relaxed_in": "r²SCAN", "starting_structure": "a calculated one from the Open Quantum Materials Database"}, "values": {"magnetic_order": "antiferromagnetic", "kind_of_order_is_decided_in_this_method": false, "net_moment_μB_per_formula_unit": 0.0, "site_moments_μB": {"Zr": [0.25, -0.25]}, "with_spin_orbit": {"sizes_of_spin_moments_μB": {"Zr": 0.25}}, "without_it_on_the_same_k_points": {"sizes_of_spin_moments_μB": {"Zr": 0.25}}, "list_of_orders": [{"order": "parallel spins", "energy_meV_per_magnetic_atom": -5.1}, {"order": "spins opposed in none of the Zr–Zr pairs at 3.11 Å and half at 8.33 Å", "energy_meV_per_magnetic_atom": -4.1}, {"order": "the ground state's order (spins opposed in half of the Zr–Zr pairs at 3.11 Å and all at 8.33 Å)", "energy_meV_per_magnetic_atom": -3.0}, {"order": "spins opposed in half of the Zr–Zr pairs at 3.11 Å and none at 8.33 Å", "energy_meV_per_magnetic_atom": -2.5}, {"order": "no moments", "energy_meV_per_magnetic_atom": 0}]}, "ground_state": {"method": "r²SCAN", "program": "dft", "energy_above_hull_meV_per_atom": 0}, "notes_on_the_results": {"notes": ["By their coarse meshes of k-points, the list's energies can be several meV off.", "The magnetic order is undecided, since the lowest states are too close to rank with confidence. The values are for one of them. Spins are opposed in half of the Zr–Zr pairs at 3.11 Å and in half at 4.40 Å. The spins form (101) layers 1.9 Å apart, two up and two down. Only some starts reach its moments, and DFT often gives such a metal moments that the real one lacks, so this one's may not be real.", "This is the lowest state found from 11 collinear starts. The list's distances and energies, per Zr, are from rougher runs with fewer k-points, on the structure relaxed from parallel spins. With the full k-points, and relaxed only where that promised a gain, this state lies 1.1 meV per Zr below parallel spins.", "In its magnetic order, a distortion strains the crystal by up to 0.3%, which is averaged out in the structure that is given."]}}